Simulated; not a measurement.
{"formula": "AcAl3(BO3)4", "space_group": "R32", "property": "effective masses", "method": {"name": "r²SCAN without spin–orbit coupling or phonons, as the bare bands' conductivity masses, averaged over each edge's carriers at 300 K", "program": "The DFT code and BoltzTraP2 26.3.1", "known_error": "In our tests against HSE06 with spin–orbit coupling, r²SCAN's mean masses were 8% off for the electrons of 12 semiconductors and 13% off for the holes of nine, which were mostly too light."}, "notes": ["A carrier's mass is the harmonic mean over directions.", "The distance to the next band is the least at one k-point, among the states within 0.1 eV of the edge.", "Spin–orbit coupling on its heavy atoms can change the masses markedly.", "Coordinates of k are in the reciprocal axes of the conventional cell.", "The remaining notes are on the crystal's structure and ground state.", "The gap in r²SCAN is typically 20 to 30% too narrow, by our tests."], "values": {"electron_mass_mₑ": 1.4, "electron_masses_by_direction_mₑ": {"in the ab plane": 1.9, "along c": 0.85}, "electron_density_of_states_mass_mₑ": 2.2, "effective_density_of_conduction_states_at_300_K_per_cm3": 8.2e+19, "conduction_bottom_at": "near k = (0, 0.02, 0.57)", "distance_to_the_next_conduction_band_eV": 0.74, "hole_mass_mₑ": 1.4, "hole_masses_by_direction_mₑ": {"in the ab plane": 1.1, "along c": 2.7}, "hole_density_of_states_mass_mₑ": 1.4, "effective_density_of_valence_states_at_300_K_per_cm3": 4.1e+19, "valence_top_at": "Γ", "distance_to_the_next_valence_band_eV": 0.38}, "structure": {"cell": {"a": 9.413, "c": 7.45}, "sites": [["Al", "9d", 0.5568, 0, 0], ["Ac", "3a", 0, 0, 0], ["B", "3b", 0, 0, 0.5], ["B", "9e", 0.4385, 0, 0.5], ["O", "9e", 0.5877, 0, 0.5], ["O", "9e", 0.8515, 0, 0.5], ["O", "18f", 0.0351, 0.2251, 0.1988]], "relaxed_in": "r²SCAN", "starting_structure": "a calculated one from the Alexandria database"}, "ground_state": {"method": "r²SCAN", "program": "dft", "energy_above_hull_meV_per_atom": 23, "magnetic_order": "none"}, "run_times": {"this_property": ["r²SCAN single point with band energies, 2 runs (20 atoms, 54 k-points): 15 s (bands at 1 k-point) and 20 s (bands at 44 k-points) on 4 vCPUs.", "r²SCAN single point with band energies, 4 runs (20 atoms, 54 k-points): from 22 s (bands at 111 k-points) to 63 s (bands at 320 k-points) on 16 vCPUs (Intel Xeon), summing to 2.9 min.", "BoltzTraP2, band interpolation and Boltzmann transport (20 atoms, 3 bands, 285 irreducible k-points): 4 s on 4 vCPUs (Intel Xeon).", "Together these used 49 vCPU-minutes."]}}